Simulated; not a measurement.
{"formula": "Hf2RhPd5", "space_group": "Pbam", "property": "electric field gradients and quadrupole couplings", "method": {"name": "r²SCAN", "program": "dft", "known_error": "In our tests on 74 crystals, 83 quadrupole couplings of various elements lay typically 10% from the measured ones, and within 25% four times in five, though small ones can be far off."}, "notes": ["Spin–orbit coupling is left out, which can move the gradients at and beside Hf. In our tests it moved some heavy elements' by next to nothing, and Bi's in Bi₂Se₃ by over half."], "caution": "Some of these results are doubtful; see the notes after them.", "values": {"sites": null}, "structure": {"cell": {"a": 5.639, "b": 11.279, "c": 3.934}, "sites": [["Hf", "4g", 0.2356, 0.1203, 0], ["Rh", "2b", 0, 0, 0.5], ["Pd", "2d", 0, 0.5, 0.5], ["Pd", "4g", 0.2424, 0.3734, 0], ["Pd", "4h", 0.0114, 0.7495, 0.5]], "relaxed_in": "r²SCAN", "starting_structure": "a calculated one from the Alexandria database"}, "ground_state": {"method": "r²SCAN", "program": "dft", "energy_above_hull_meV_per_atom": 0, "magnetic_order": "none"}, "notes_on_the_results": {"notes": ["The gradients are for atoms at rest. Vzz is the tensor's principal value of largest size, in 10²¹ V/m², and η its asymmetry. C_Q is the size of eQVzz/h, for ¹⁷⁷Hf, which has spin 7/2 and Q = +3370 mb (Stone, IAEA, INDC(NDS)-0833, 2021). A site's number counts its element's sites in the structure's order. None is given as a value, since a gradient at Hf didn't settle.", "The gradient at Hf didn't settle, since its Vzz of about +0.97 changes by 0.37 on a coarser mesh of k-points.", "Vzz at other sites: Rh −8.28, Pd1 −8.31, Pd2 −8.27, Pd3 −8.26.", "At another element's site that isn't called unsure, a coarser mesh of k-points may change the gradient by up to a quarter, or by 0.04 × 10²¹ V/m² where it is small."]}, "run_times": {"this_property": ["r²SCAN single point with electric field gradients, 2 runs (16 atoms): 18 s (378 k-points) and 75 s (704 k-points) on 16 vCPUs."]}}